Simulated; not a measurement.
{"material": "amorphous Zn₈₀Ga₂₀ oxide", "nominal_atomic_percent": {"Ga": 9.52, "O": 52.38, "Zn": 38.1}, "how_its_cells_were_made": "The learned potential PET-MAD-S 1.6 cooled 6 melts of about 104 atoms (starting temperature 2700 to 3100 K) at 60 to 200 K/ps, with its pressure corrected to DFT's, to 45% of their starting temperature, and then to 300 K in a few ps. VASP, in r²SCAN+rVV10 without spin, then relaxed each glass's atoms and volume at 0 K. Springs kept the hot anions from pairing. So fast a quench leaves more disorder than a real glass has, and the composition may really crystallise or unmix.", "cell": "Number 5 of 6. One cell's values scatter about the glass's.", "atoms_in_the_cell": {"Ga": 10, "O": 55, "Zn": 40}, "structure": {"method": "A learned potential's quench, last relaxed in r²SCAN+rVV10 by our DFT code.", "cubic_cell_side_angstrom": 10.879, "positions_angstrom": {"Ga": [[5.74, 0.04, 5.16], [1.8, 10.48, 1.14], [6.86, 9.77, 2.32], [6.26, 2.05, 1.52], [5.2, 7.57, 0.8], [9.73, 8.9, 1.33], [10.71, 3.33, 2.74], [10.04, 5.13, 5.25], [4.5, 8.5, 8.88], [2.21, 4.68, 4.33]], "O": [[8.12, 7.73, 6.07], [2.49, 8.82, 1.29], [7.02, 1.39, 5.1], [1.17, 6.47, 9.56], [10.55, 5.4, 7.02], [6.21, 5.17, 8.5], [0.26, 8.39, 6.64], [7.34, 6.04, 3.03], [10.12, 6.76, 4.29], [6.34, 8.15, 8.8], [1.19, 9.29, 9.52], [4.94, 2.32, 8.81], [3.45, 3.67, 3.34], [5.43, 7.03, 5.72], [2.14, 6.14, 5.53], [3.3, 4.96, 8.16], [8.42, 8.79, 2.63], [10.24, 0.32, 8.07], [5.64, 10.15, 6.79], [7.12, 0.43, 9.32], [6.87, 3.28, 0.27], [4.17, 1.0, 4.78], [9.92, 1.68, 2.97], [9.62, 2.04, 10.7], [8.97, 9.9, 10.85], [2.5, 1.33, 7.82], [9.19, 7.81, 9.02], [5.52, 3.62, 6.1], [1.27, 0.26, 5.31], [4.26, 10.21, 9.43], [2.59, 8.54, 4.42], [8.54, 4.1, 5.31], [8.23, 2.93, 8.06], [2.17, 0.44, 2.74], [1.25, 3.16, 1.58], [0.39, 4.06, 4.33], [7.43, 0.67, 2.09], [0.56, 3.41, 9.05], [1.98, 5.86, 2.79], [6.2, 6.13, 0.16], [4.73, 7.04, 2.47], [2.04, 0.95, 10.72], [9.28, 4.33, 2.14], [6.22, 3.37, 2.87], [10.28, 7.2, 1.14], [4.55, 1.56, 1.24], [6.14, 9.13, 0.78], [2.51, 3.52, 5.95], [3.45, 4.15, 10.8], [3.29, 8.11, 7.59], [8.93, 5.17, 9.87], [6.03, 9.51, 3.93], [9.6, 10.31, 4.72], [3.96, 7.32, 10.28], [10.88, 10.29, 1.73]], "Zn": [[2.73, 4.67, 1.58], [6.29, 4.98, 1.63], [1.69, 5.02, 7.05], [8.87, 8.51, 4.53], [7.41, 6.48, 9.43], [9.68, 4.2, 8.35], [7.79, 4.19, 3.61], [0.7, 1.7, 8.17], [2.9, 10.4, 4.31], [3.85, 2.1, 10.41], [9.57, 7.31, 7.21], [2.46, 10.69, 9.02], [0.28, 0.23, 3.6], [0.65, 2.35, 10.81], [2.86, 7.57, 2.74], [2.44, 1.63, 5.87], [0.91, 7.6, 4.93], [8.74, 1.27, 9.0], [8.5, 0.93, 4.07], [6.06, 7.25, 3.89], [3.04, 2.06, 2.37], [10.14, 9.56, 9.28], [10.71, 10.31, 6.35], [6.6, 3.33, 9.18], [3.95, 3.25, 7.41], [3.58, 7.52, 5.8], [1.46, 7.9, 8.08], [4.61, 5.45, 9.67], [2.02, 7.78, 10.69], [10.21, 6.58, 10.19], [5.47, 0.46, 8.36], [9.23, 6.34, 2.5], [4.94, 2.94, 4.38], [8.77, 3.76, 0.31], [7.17, 9.56, 10.01], [5.7, 5.44, 6.69], [9.27, 0.72, 1.17], [1.97, 4.68, 9.6], [6.58, 8.47, 6.82], [7.37, 2.87, 6.34]]}}, "density": {"method": "The volume that VASP's r²SCAN+rVV10 gave after the learned potential's quench.", "known_error": "It was 4% from the measured density (root mean square) in 45 oxide glasses and dense films.", "g_per_cm3": 5.41}, "thermal_conductivity": {"method": "Calculated by the harmonic theory of Allen and Feldman, in r²SCAN+rVV10 without spin, by our plane-wave PAW DFT code. That relaxed the cell's atoms again at its volume, to 0.003 eV/Å, and found its force constants by perturbation theory, at 500 eV and Γ. They were interpolated to 4×4×4 wavevectors, with the long-ranged forces of the Born charges. A mode's diffusivity sums its couplings to the others by the heat flux, and we gave that sum's delta function a Gaussian's standard deviation of 0.9 meV, which is four spacings of the lower half of the modes. The modes have Bose–Einstein statistics, and the structure is frozen at every temperature. Anharmonicity, the long free paths of sound waves, any electrons' heat and a film's interfaces are left out.", "known_error": "It usually reads low, and it failed its check on films. For about 55 bulk oxide glasses at room temperature, it gave a median 0.8 of the measured value, and 0.65 to 1.1 for eight in ten. About a quarter of those were measured as diffusivities, which we multiplied by our own heat capacities. For 19 oxide and nitride films the median was 0.8 too, but that range was 0.5 to 1.6, and it predicted the changes between one laboratory's films no better than assuming none. In–Zn and In–Ga–Zn oxides read 0.45 to 0.75, and no oxide of Hf or Zr could be checked. Other temperatures are nearly unchecked, and the cold values can be much lower still, as Si₃N₄'s was at 100 K.", "at_300_k_w_per_m_k": 0.763, "along_x_y_and_z_at_300_k_w_per_m_k": [0.752, 0.742, 0.794], "by_temperature_w_per_m_k": {"100 K": 0.479, "150 K": 0.598, "200 K": 0.675, "250 K": 0.727, "300 K": 0.763, "400 K": 0.806, "500 K": 0.829, "600 K": 0.843}}, "dielectric_response": {"method": "Perturbation theory in r²SCAN+rVV10 by our DFT code, on a shifted 2×2×2 mesh, with the ions' part from the harmonic modes at Γ. One soft mode can dominate that part in a cell.", "known_error": "These weren't themselves checked against measurements. In 356 oxide cells both constants were a median 2% above those of a method in VASP, whose static constant erred by about 25% against measured oxides. That one was 1.6 to 1.8 times too high for five of nine films with much La or Zr, and only 0.4 to 0.6 of the four highest measured constants, those of Nb₂O₅, SrTa₂O₆, LaLuO₃ and a bismuth borate.", "electronic_dielectric_constant": 4.06, "static_dielectric_constant": 12.0, "mean_born_charges_e": {"Ga": 2.81, "O": -2.02, "Zn": 2.08}}, "notes_on_the_results": {"remarks": ["1 of the 6 melts showed Bragg peaks at first, and ended amorphous only when cooled again, faster."]}, "run_times": ["r²SCAN+rVV10 relaxation, perturbation theory with a field and Allen–Feldman sums in our DFT code (105 atoms): 665 s on 16 vCPUs (AMD EPYC)."]}